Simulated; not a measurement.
{"formula": "MnAu14Al", "space_group": "P4/mmm", "property": "relaxed structure and formation energy", "method": {"name": "r²SCAN", "program": "dft", "known_error": "On magnetic metals in our tests, it missed measured formation enthalpies by 0.08 eV per atom and volumes by 2% on average. Its competing phases and elements may have used any of our builds. Put on one zero, their energies agreed within 0.13 meV per atom in nine of ten, but about one magnetic run in fifty ended in another state."}, "notes": ["The values with spin–orbit coupling rest on a further run, with no atom moved and the spins started along c. All the others leave it out.", "The hull is built from a list of measured and predicted phases of these elements, in the same method. Most of those were relaxed by a learned potential and then loosely by DFT, which in a few left the potential's cell as it was.", "In our tests the cohesive energies of 22 transition metals missed by 0.4 eV per atom on average, and a compound carries its elements' errors in proportion.", "The states at the Fermi level are averaged over about 0.1 eV.", "A label such as Au1 counts that element's sites, in the structure's order.", "The formation energy is relative to antiferromagnetic δ-Mn (lower in r²SCAN than its usual form), fcc Au and fcc Al.", "Our list of phases has no other structure of this formula, so none was compared.", "r²SCAN can give a metal moments that are too large, or that the real one lacks, and can choose the wrong order."], "values": {"formation_energy_eV_per_atom": -0.106, "energy_above_hull_meV_per_atom": 22, "cohesive_energy_eV_per_atom": 3.53, "band_gap_eV": 0.0, "states_at_fermi_level_per_eV_per_atom": 0.31, "unenhanced_sommerfeld_coefficient_mJ_per_K2_per_mol_of_atoms": 0.73, "density_g_per_cm3": 17.12, "volume_Å3_per_atom": 17.22, "magnetic_order": "antiferromagnetic", "kind_of_order_is_decided_in_this_method": true, "net_moment_μB_per_formula_unit": 0.0, "formation_energy_with_spin_orbit_eV_per_atom": -0.112, "band_gap_with_spin_orbit_eV": 0.0, "states_at_fermi_level_with_spin_orbit_per_eV_per_atom": 0.32, "dimensions_of_bonding": 3, "is_polar": false, "nearest_neighbours_Å": {"Au–Al": 2.85, "Au–Au": 2.85, "Mn–Au": 2.86}, "neighbours": {"Mn": "12 Au (8 at 2.86 and 4 at 2.89 Å) [cuboctahedron]", "Au1, Au2 and Au3": "12 Au at 2.89 to 2.96 Å [cuboctahedron]", "Au4": "8 Au at 2.85 Å, 2 Mn at 2.89 Å and 2 Al at 2.89 Å [cuboctahedron]", "Au5": "1 Al at 2.85 Å, 10 Au at 2.85 to 2.96 Å and 1 Mn at 2.86 Å [cuboctahedron]", "Al": "12 Au (8 at 2.85 and 4 at 2.89 Å) [cuboctahedron]"}, "lowest_mixture_of_other_formulas": [{"formula": "Au", "share_of_atoms": 0.375}, {"formula": "Au4Al", "space_group": "P2_13", "share_of_atoms": 0.312, "formation_energy_eV_per_atom": -0.212, "structure_is_from": "the Materials Project"}, {"formula": "MnAu4", "space_group": "I4/m", "share_of_atoms": 0.312, "formation_energy_eV_per_atom": -0.199, "structure_is_from": "the Materials Project"}], "energy_above_that_mixture_meV_per_atom": 22}, "structure": {"cell": {"a": 5.788, "c": 8.223}, "sites": [["Mn", "1a", 0, 0, 0], ["Au", "1b", 0, 0, 0.5], ["Au", "1d", 0.5, 0.5, 0.5], ["Au", "2e", 0, 0.5, 0.5], ["Au", "2f", 0, 0.5, 0], ["Au", "8r", 0.2511, 0.2511, 0.2417], ["Al", "1c", 0.5, 0.5, 0]], "relaxed_in": "r²SCAN", "before_relaxation": {"source": "a calculated one from the Alexandria database", "space_group": "Amm2", "cell": {"a": 9.38, "b": 5.991, "c": 10.104}, "sites": [["Mn", "2a", 0, 0, 0], ["Au", "2b", 0.5, 0, 0.1553], ["Au", "2b", 0.5, 0, 0.656], ["Au", "4c", 0.2497, 0, 0.3276], ["Au", "4c", 0.2508, 0, 0.8299], ["Au", "4d", 0, 0.2496, 0.2582], ["Au", "4e", 0.5, 0.2487, 0.4099], ["Au", "8f", 0.2339, 0.2476, 0.5747], ["Al", "2a", 0, 0, 0.501]]}}, "notes_on_the_results": {"notes": ["DFT reaches this structure both by itself and after a learned potential has taken the relaxation's first steps. No distortion of lower symmetry was looked for, except any that an order of spins or orbitals brings, so the crystal may be unstable against one.", "The crystal's relaxation began in space group Amm2 with 16 atoms in the primitive cell, and ended within 0.03 Å of the higher symmetry of space group P4/mmm."]}, "run_times": {"relaxation_and_ground_state": ["The learned potential PET-OMat, first guess at the structure, which DFT may not use (16 atoms): 13 s on 4 vCPUs (AMD EPYC).", "r²SCAN single point, 2 runs (16 atoms, 32 k-points, spin-polarised): 47 to 48 s each on 4 vCPUs (Intel Xeon).", "r²SCAN single point, 13 runs (spin-polarised, light settings): from 20 s (16 atoms, 144 k-points) to 86 s (32 atoms, 72 k-points) on 16 vCPUs (Intel Xeon), summing to 11 min.", "r²SCAN relaxation, 9 runs (spin-polarised): from 39 s (16 atoms, 150 k-points, 2 steps) to 5.8 min (32 atoms, 75 k-points, 5 steps) on 16 vCPUs, summing to 19 min.", "r²SCAN single point with band energies (32 atoms, 288 k-points, bands at 96 k-points, spin-polarised): 5.5 min on 16 vCPUs (Intel Xeon).", "r²SCAN single point with density of states (32 atoms, 32 k-points, 256-point k-mesh for the density of states, spin-polarised): 2.0 min on 16 vCPUs (Intel Xeon).", "r²SCAN+SOC single point with density of states (32 atoms, 32 k-points, 256-point k-mesh for the density of states): 5.2 min on 16 vCPUs (Intel Xeon).", "Together these used 11 vCPU-hours."]}}